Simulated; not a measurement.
{"formula": "Yb2Ge2O7", "space_group": "Fd-3m", "property": "infrared spectrum", "method": {"name": "r²SCAN, from the harmonic vibrations at Γ and the Born charges, with those charges from Berry phases, and with the electronic permittivity in HSE06", "program": "dft", "known_error": "In our tests of r²SCAN on 200 measured infrared and Raman lines of 41 crystals, half of the frequencies were within 1.6% and nine in ten within 7%, soft ones worst, but no intensity was compared with a measurement; none of those tests was on a magnet."}, "notes": ["In our tests HSE06's electronic permittivity was 5% below the measured one in MnO, and 7 to 25% below PBEsol+U's in four oxides.", "By symmetry, the optical modes are A1g + Eg + 4T2g, seen in Raman spectra alone; 7T1u, seen in infrared spectra alone; and 3A2u + 3Eu + 2T1g + 4T2u, seen in neither.", "Only a few kinds of bond are examined in naming a mode's motion, so it may also stretch others.", "The lines are at their harmonic, transverse frequencies. Stability away from Γ wasn't calculated. Intensities are areas, averaged over directions and for a mole of the formula as it's written. A relative one has the largest as 100, and is null where symmetry forbids the line. Only the main shares of the kinetic energy are given.", "The values leave out spin–orbit coupling.", "The remaining notes are on the crystal's structure and ground state.", "r²SCAN binds trivalent Yb too weakly, by about 0.6 eV for each Yb atom beyond its usual error, and divalent YbCl₂ by 0.4, in our tests against measurement. It also puts Yb's filled 4f levels too high, which narrows the gap of a compound of divalent Yb or closes it.", "Beside the open 4f shell of trivalent Ce, Eu or Yb, the gap in r²SCAN usually opens at the 4f levels, and was 4 to 8 times too narrow in our tests on five oxides.", "With spin–orbit coupling a gap in r²SCAN is usually too narrow, so it needn't be nearer the real one than the gap without.", "r²SCAN can choose the wrong magnetic order, or give one to a crystal that really has none."], "caution": "The crystal's structure or ground state is in some doubt; see the notes after the results.", "values": {"infrared_active_lines": 7, "strongest_line_cm-1": 402, "its_intensity_km_per_mol": 3438, "total_intensity_km_per_mol": 8376, "highest_polar_longitudinal_frequency_cm-1": 714, "lines": [{"frequency_cm-1": 70, "symmetry": "T2u", "relative_intensity": null, "raman_active": false, "kinetic_energy": "Yb 99%"}, {"frequency_cm-1": 103, "symmetry": "Eu", "relative_intensity": null, "raman_active": false, "kinetic_energy": "Yb 91%"}, {"frequency_cm-1": 131, "symmetry": "T1u", "relative_intensity": 10, "raman_active": false, "kinetic_energy": "Yb 44%, Ge 42%"}, {"frequency_cm-1": 144, "symmetry": "T1u", "relative_intensity": 1, "raman_active": false, "kinetic_energy": "Yb 85%"}, {"frequency_cm-1": 212, "symmetry": "T2u", "relative_intensity": null, "raman_active": false, "kinetic_energy": "Ge 90%"}, {"frequency_cm-1": 261, "symmetry": "Eu", "relative_intensity": null, "raman_active": false, "kinetic_energy": "O 47%, Ge 45%"}, {"frequency_cm-1": 262, "symmetry": "A2u", "relative_intensity": null, "raman_active": false, "kinetic_energy": "Yb 95%"}, {"frequency_cm-1": 273, "symmetry": "T1u", "relative_intensity": 41, "raman_active": false, "kinetic_energy": "Ge 60%, O 37%"}, {"frequency_cm-1": 288, "symmetry": "T1g", "relative_intensity": null, "raman_active": false, "kinetic_energy": "O 100%"}, {"frequency_cm-1": 333, "symmetry": "A2u", "relative_intensity": null, "raman_active": false, "kinetic_energy": "Ge 90%"}, {"frequency_cm-1": 342, "symmetry": "T2u", "relative_intensity": null, "raman_active": false, "kinetic_energy": "O 93%"}, {"frequency_cm-1": 348, "symmetry": "T2g", "relative_intensity": null, "raman_active": true, "kinetic_energy": "O 100%"}, {"frequency_cm-1": 387, "symmetry": "Eg", "relative_intensity": null, "raman_active": true, "kinetic_energy": "O 100%"}, {"frequency_cm-1": 402, "symmetry": "T1u", "relative_intensity": 100, "raman_active": false, "kinetic_energy": "Ge 52%, O 44%"}, {"frequency_cm-1": 413, "symmetry": "T1u", "relative_intensity": 68, "raman_active": false, "kinetic_energy": "O 93%"}, {"frequency_cm-1": 460, "symmetry": "Eu", "relative_intensity": null, "raman_active": false, "kinetic_energy": "O 52%, Ge 46%", "motion": "stretches Ge–O"}, {"frequency_cm-1": 483, "symmetry": "T2g", "relative_intensity": null, "raman_active": true, "kinetic_energy": "O 100%"}, {"frequency_cm-1": 490, "symmetry": "T1u", "relative_intensity": 0, "raman_active": false, "kinetic_energy": "O 92%"}, {"frequency_cm-1": 533, "symmetry": "T1g", "relative_intensity": null, "raman_active": false, "kinetic_energy": "O 100%", "motion": "stretches Ge–O"}, {"frequency_cm-1": 557, "symmetry": "A2u", "relative_intensity": null, "raman_active": false, "kinetic_energy": "O 93%"}, {"frequency_cm-1": 562, "symmetry": "A1g", "relative_intensity": null, "raman_active": true, "kinetic_energy": "O 100%"}, {"frequency_cm-1": 593, "symmetry": "T2g", "relative_intensity": null, "raman_active": true, "kinetic_energy": "O 100%"}, {"frequency_cm-1": 630, "symmetry": "T1u", "relative_intensity": 23, "raman_active": false, "kinetic_energy": "O 95%", "motion": "stretches Ge–O"}, {"frequency_cm-1": 726, "symmetry": "T2u", "relative_intensity": null, "raman_active": false, "kinetic_energy": "O 97%", "motion": "stretches Ge–O"}, {"frequency_cm-1": 774, "symmetry": "T2g", "relative_intensity": null, "raman_active": true, "kinetic_energy": "O 100%", "motion": "stretches Ge–O"}]}, "structure": {"origin_choice": 2, "cell": {"a": 9.83}, "sites": [["Yb", "16c", 0, 0, 0], ["Ge", "16d", 0.5, 0.5, 0.5], ["O", "8a", 0.125, 0.125, 0.125], ["O", "48f", 0.4222, 0.125, 0.125]], "relaxed_in": "r²SCAN", "starting_structure": "a measured one from the Crystallography Open Database"}, "ground_state": {"method": "r²SCAN", "program": "dft", "energy_above_hull_meV_per_atom": 0, "magnetic_order": "ferromagnetic", "kind_of_order_is_decided_in_this_method": false}, "notes_on_the_results": {"notes": ["The Born charges, as means over directions and each element's atoms, are 3.62 for Yb, 4.21 for Ge and −2.24 for O. A flat surface's strongest phonon polariton, at which the permittivity is −1, lies at 684 cm⁻¹, and most of its motion is that of lines of higher frequency than the one at 402 cm⁻¹.", "The remaining notes are on the crystal's structure and ground state.", "The magnetic order is undecided, since the lowest states are too close to rank with confidence.", "The gap depends on the order: in r²SCAN and on the same k-points, another state, with opposed spins and no net moment, has a gap that is 0.08 eV wider."]}, "run_times": {"this_property": ["r²SCAN finite-difference Γ-point phonons with their ground state (22 atoms, 5×5×5 k-mesh, spin-polarised): 4.3 min on 16 vCPUs (AMD EPYC).", "r²SCAN single point with Berry-phase polarisation, 7 runs (22 atoms, 6×6×6 k-mesh, spin-polarised): 80 s to 6.3 min each on 16 vCPUs (AMD EPYC), summing to 26 min.", "HSE06 single point (22 atoms, 4×4×4 k-mesh, spin-polarised): 3.1 min on 16 vCPUs (AMD EPYC).", "HSE06 DFPT permittivity and Born charges with their ground state (22 atoms, 4×4×4 k-mesh, spin-polarised): 7.6 min on 32 vCPUs (AMD EPYC).", "Together these used 13 vCPU-hours."]}}